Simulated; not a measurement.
{"formula": "TaV5", "space_group": "P6_3/mmc", "property": "optical response and colour of a metal", "method": {"name": "r²SCAN", "program": "dft", "known_error": "In our tests on 21 metals, its reflectance near 633 nm missed the measured one by 4 percentage points in the median, but by 19 to 28 in copper, TiN and AuAl₂, and in an earlier test by 38 in VN."}, "notes": ["The spectrum is that of independent particles, without local fields or spin–orbit coupling. The free electrons' damping isn't calculated, but taken as 0.1 eV. The transitions between bands are smeared by 0.1 eV, and their lifetimes, which would smooth peaks and dips, are left out.", "A reflectance is a flat surface's at normal incidence, and the colour is that of its mirror reflection in daylight. They and ε are means over polarisations. The film is free-standing and has that mean ε, and the sunlight is AM1.5G. The sphere is far smaller than the wavelength, and a value for a range is a mean over photon energy. The dip is the lowest clear local minimum from 390 to 750 nm, and its place is only rough.", "The lowest plasmon is taken as the first energy at which ε₁ rises through zero with an ε₂ under 2, or under 5 if that zero is sharp. The strongest peak of energy loss can lie far higher. Over 8 eV ε₁ often grazes zero, so the plasmon can be many eV wide, and another zero could have counted. Its energy hasn't been tested against measurement."], "structure": {"cell": {"a": 4.972, "c": 16.007}, "sites": [["Ta", "4f", "1/3", "2/3", 0.1553], ["V", "4e", 0, 0, 0.0928], ["V", "4f", "1/3", "2/3", 0.6231], ["V", "6g", 0.5, 0, 0], ["V", "6h", 0.8374, 0.6748, 0.25]], "relaxed_in": "r²SCAN", "starting_structure": "a calculated one from the Open Quantum Materials Database"}, "values": {"unscreened_plasma_energy_of_free_electrons_eV": 2.45, "least_unscreened_plasma_energy_over_polarisations_eV": 2.21, "polarisation_of_plasmon_and_onset": "across c", "lowest_plasmon_eV": 20.77, "interband_onset_eV": null, "reflectance_percent": {"450 nm": 59, "550 nm": 66, "633 nm": 65, "650 nm": 64}, "permittivity_at_633_nm": {"ε1": 1.6, "ε2": 43}, "dip_in_reflectance": {"wavelength_nm": 400, "reflectance_percent": 54}, "interband_ε2": {"0.5 eV": 80, "0.75 eV": 54, "1 eV": 45, "1.25 eV": 41, "1.5 eV": 43, "2 eV": 42, "3 eV": 20, "5 eV": 14}, "colour_CIELAB": {"L*": 85, "a*": -3, "b*": 5, "C*": 6}, "sunlight_absorbed_by_an_opaque_piece_percent": 37, "daylight_through_a_10_nm_film_percent": 11, "width_of_hyperbolic_range_eV": 0.0, "absorption_of_a_small_sphere_in_water_um2_per_um3": {"400 to 700 nm": 9.7, "700 to 1350 nm": 2.9}, "mean_interband_ε2_from_800_to_2500_nm": 49}, "ground_state": {"method": "r²SCAN", "program": "dft", "energy_above_hull_meV_per_atom": 65, "magnetic_order": "none"}, "notes_on_the_results": {"notes": ["The free electrons' plasma energy is 2.45 eV (2.6 across c and 2.2 along c). The plasmon is given for light polarised across c, where the crystal conducts best. That polarisation's ε₁ first rises through zero at 0.66 eV, but with an ε₂ of 60 that is too damped to count as a plasmon. The lowest zero that is sharp, or has little loss, is the plasmon at 20.77 eV.", "For light polarised across c, the ε₂ of the transitions between bands is already over 1 at 0.3 eV, the lowest energy that is looked at, so no onset is given. A clear window, in which it stays under 1 just above the plasmon, is looked for only where the plasmon lies under 5 eV.", "The absorption of a small sphere of it in water has no strong, clear peak between 0.5 and 5 eV, but rises to 32 μm² per μm³ by 5 eV. The sphere's plasmon needs ε₁ near −3.5 and a small ε₂.", "From 0.43 eV to 0.65 eV, ε₁ is negative for one polarisation and positive for another, and that is the widest of several such stretches. But to count as hyperbolic it has to be larger in size than ε₂ in both, and no such range is 0.05 eV wide. Within that stretch it comes nearest at 0.61 eV, where ε is −4.6 + 64i across c and 5.1 + 70i along c."]}, "run_times": {"this_property": ["r²SCAN single point with independent-particle optics (24 atoms, 243 k-points, 384 bands, k·p interpolation between the k-points): 46 s on 16 vCPUs (AMD EPYC)."]}}